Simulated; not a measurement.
{"formula": "NbV6Mo3", "space_group": "P2_1/m", "property": "plasma frequency and Fermi velocity", "method": {"name": "r²SCAN", "program": "The DFT code and BoltzTraP2 26.3.1", "known_error": "In our tests on 28 metals, its plasma frequencies missed the measured ones by 13% in the median and were mostly too high, most of all in the magnets Fe and FeSn, at 1.7 and 2.6 times the measured."}, "notes": ["BoltzTraP2 interpolated the bands from 11132 irreducible k-points. The sums over the Fermi surface are at 300 K, without spin–orbit coupling. The plasma frequency is Drude's, unscreened. All electrons are taken to have one mean free path λ, which isn't calculated. Correlations that make electrons heavier are left out.", "These are the figures of the magnetic order that is given, and can change much with that order.", "The remaining notes are on the crystal's structure and ground state.", "r²SCAN can give a metal moments that are too large, or that the real one lacks, and can choose the wrong order."], "values": {"plasma_frequency_eV": 4.51, "rms_fermi_velocity_1e5_m_per_s": 3.42, "resistivity_times_mean_free_path_1e-16_ohm_m2": 9.4, "lowest_plasma_frequency_eV": 4.2, "highest_plasma_frequency_eV": 4.71, "resistivity_times_mean_free_path_along_best_axis_1e-16_ohm_m2": 8.67, "resistivity_times_mean_free_path_along_worst_axis_1e-16_ohm_m2": 10.9, "spin_polarisation_of_current_percent": 20}, "structure": {"cell": {"a": 7.512, "b": 4.305, "c": 9.259, "beta": 105.52}, "sites": [["Nb", "2e", 0.0512, 0.25, 0.3965], ["V", "2e", 0.1598, 0.25, 0.7087], ["V", "2e", 0.3521, 0.25, 0.2959], ["V", "2e", 0.5519, 0.25, 0.9029], ["V", "2e", 0.7392, 0.25, 0.4974], ["V", "2e", 0.8518, 0.25, 0.7988], ["V", "2e", 0.9476, 0.25, 0.0944], ["Mo", "2e", 0.2448, 0.25, 0.003], ["Mo", "2e", 0.4545, 0.25, 0.603], ["Mo", "2e", 0.6483, 0.25, 0.1968]], "relaxed_in": "r²SCAN", "starting_structure": "a calculated one from the Alexandria database"}, "ground_state": {"method": "r²SCAN", "program": "dft", "energy_above_hull_meV_per_atom": 41, "magnetic_order": "ferromagnetic"}, "notes_on_the_results": {"notes": ["The plasma frequency is 4.71 eV at 7° from a, 4.61 along b and 4.20 at 7° from the normal to the ab plane, with a root mean square of 4.51.", "The resistivity times λ is 8.67 × 10⁻¹⁶ Ω m² at 4° from a, 8.96 along b and 10.9 at 4° from the normal to the ab plane, with a harmonic mean of 9.40.", "The mean plasma frequency is 3.49 eV for the majority spin and 2.86 eV for the minority spin, which add in squares. In these sums the two spins have 0.38 and 0.58 states per eV and atom, with root-mean-square velocities of 4.21 and 2.79 × 10⁵ m/s. With one relaxation time, the current's spin polarisation is 20%, in favour of the majority spin."]}, "run_times": {"this_property": ["r²SCAN single point with band energies, 56 runs (20 atoms, 336 k-points, spin-polarised): from 73 s (bands at 358 k-points) to 5.0 min (bands at 320 k-points) on 16 vCPUs, summing to 2.4 h.", "BoltzTraP2, band interpolation and Boltzmann transport, 4 runs (20 atoms): from 7 s (34 bands, 74 irreducible k-points) to 19 s (36 bands, 1,408 irreducible k-points) on 4 vCPUs (AMD EPYC), summing to 44 s.", "BoltzTraP2, band interpolation and Boltzmann transport, 2 runs (20 atoms, 36 bands): 53 s (3,938 irreducible k-points) and 7.5 min (11,132 irreducible k-points) on 32 vCPUs (AMD EPYC).", "Together these used 44 vCPU-hours."]}}